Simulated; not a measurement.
{"formula": "MnV2O6", "space_group": "C2/m", "property": "electronic permittivity and Born charges", "method": {"name": "HSE06 perturbation theory, with the ions held, on the structure from r²SCAN+U (U = 1.7 eV on Mn and 1 eV on V), in its magnetic order", "program": "dft", "known_error": "In our tests of HSE06 on 15 magnetic insulators, beside four in which it gave no value or didn't finish, the electronic permittivity was typically 6% from the measured one, and no crystal's mean error was much over 10%, except in two compounds of Eu, whose values were 20 and 51% too high."}, "notes": ["The indices and the reflectance, at normal incidence, hold well below the gap and above the vibrations, and the polarisability is by Clausius and Mossotti's relation. A single permittivity is a mean over directions, and the single index and the reflectance follow from the mean electronic permittivity. The principal indices are listed lowest first, and the birefringence is their spread.", "Tensors have x along a and y in the plane of a and b, and a Born tensor is that of the atom at its site's listed position, with a row for each direction of the field. An element's sites are numbered in the structure's order.", "The structure's stability wasn't tested in HSE06.", "The remaining notes are on the crystal's structure and ground state.", "In our tests on oxides of divalent Mn or Ni, the gap in r²SCAN with a U was mostly too narrow, by up to 1.8 eV.", "r²SCAN+U can choose the wrong magnetic order, or give one to a crystal that really has none."], "caution": "Some of these results are doubtful; see the notes after them.", "structure": {"cell": {"a": 9.326, "b": 3.505, "c": 6.743, "beta": 112.81}, "sites": [["Mn", "2a", 0, 0, 0], ["V", "4i", 0.1894, 0, 0.6487], ["O", "4i", 0.0332, 0, 0.7129], ["O", "4i", 0.3061, 0, 0.4348], ["O", "4i", 0.344, 0, 0.8838]], "relaxed_in": "r²SCAN+U (U = 1.7 eV on Mn and 1 eV on V)", "starting_structure": "a measured one from the Crystallography Open Database"}, "values": {"electronic_permittivity": 5.39, "refractive_index": 2.32, "principal_refractive_indices": [2.17, 2.367, 2.421], "birefringence": 0.251, "reflectance_below_the_gap": 0.158, "electronic_polarisability_Å3_per_formula_unit": 14.4, "electronic_permittivity_tensor": [[5.8, 0, 0.25], [0, 5.6, 0], [0.25, 0, 4.77]], "born_charges_e": [{"site": "Mn", "mean": 2.74, "tensor": [[2.98, 0, -0.72], [0, 2.43, 0], [0.39, 0, 2.82]]}, {"site": "V", "mean": 5.31, "tensor": [[5.55, 0, 0.95], [0, 6.63, 0], [0.02, 0, 3.76]]}, {"site": "O1", "mean": -1.99, "tensor": [[-3.71, 0, 0.39], [0, -0.92, 0], [0.17, 0, -1.35]]}, {"site": "O2", "mean": -2.8, "tensor": [[-1.43, 0, 0.44], [0, -5.56, 0], [0.78, 0, -1.41]]}, {"site": "O3", "mean": -1.89, "tensor": [[-1.89, 0, -1.42], [0, -1.37, 0], [-1.16, 0, -2.41]]}]}, "ground_state": {"method": "r²SCAN+U", "program": "dft", "energy_above_hull_meV_per_atom": 0, "magnetic_order": "ferromagnetic", "kind_of_order_is_decided_in_this_method": false}, "notes_on_the_results": {"notes": ["Where the gap without exact exchange is narrow or closed, as it is here, HSE06's electronic permittivity can be far off.", "The remaining notes are on the crystal's structure and ground state.", "The magnetic order is undecided, since the lowest states are too close to rank with confidence.", "The gap depends on the order: in r²SCAN+U and on the same k-points, another state, with opposed spins and no net moment, has a gap that is 0.28 eV wider."]}, "run_times": {"this_property": ["HSE06 single point (9 atoms, 72 k-points, spin-polarised): 14 s on 16 vCPUs (AMD EPYC).", "HSE06 DFPT permittivity and Born charges with their ground state (9 atoms, 72 k-points, spin-polarised): 18 min on 16 vCPUs (AMD EPYC).", "Together these used 5.0 vCPU-hours."]}}